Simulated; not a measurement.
{"material": "amorphous Zn₅₄Ga₂₃In₂₃ oxide", "nominal_atomic_percent": {"Ga": 10.31, "In": 10.31, "O": 55.16, "Zn": 24.22}, "how_its_cells_were_made": "The learned potential PET-MAD-S 1.6 cooled 6 melts of about 97 atoms (starting temperature 3000 to 3300 K) at 67 to 74 K/ps, with its pressure corrected to DFT's, to 45% of their starting temperature, and then to 300 K in a few ps. VASP, in r²SCAN+rVV10 without spin, then relaxed each glass's atoms and volume at 0 K. Springs kept the hot anions from pairing. So fast a quench leaves more disorder than a real glass has, and the composition may really crystallise or unmix.", "cell": "Number 6 of 6. One cell's values scatter about the glass's.", "atoms_in_the_cell": {"Ga": 10, "In": 10, "O": 54, "Zn": 24}, "structure": {"method": "A learned potential's quench, last relaxed in r²SCAN+rVV10 by our DFT code.", "cubic_cell_side_angstrom": 10.79, "positions_angstrom": {"Ga": [[8.12, 10.66, 2.22], [5.12, 0.05, 5.93], [6.14, 4.21, 9.78], [2.79, 3.28, 8.12], [4.69, 6.54, 4.41], [2.52, 0.49, 0.72], [9.09, 9.49, 8.16], [3.4, 3.89, 0.11], [0.22, 9.71, 5.71], [7.13, 7.07, 9.27]], "In": [[1.39, 9.1, 8.83], [10.54, 6.45, 6.62], [3.26, 3.24, 3.11], [8.19, 5.59, 4.28], [6.82, 2.8, 3.99], [8.62, 5.07, 1.11], [8.15, 1.81, 9.77], [10.37, 3.17, 4.32], [8.07, 0.55, 5.62], [2.09, 1.17, 5.99]], "O": [[3.84, 1.87, 7.53], [0.66, 0.71, 1.07], [10.13, 5.16, 5.0], [10.57, 5.29, 0.22], [6.36, 5.59, 8.54], [8.02, 1.05, 3.59], [7.92, 7.53, 4.8], [3.47, 7.88, 4.13], [4.79, 10.2, 7.63], [5.24, 2.59, 2.71], [7.15, 3.04, 8.34], [0.67, 8.45, 10.79], [1.02, 6.94, 2.58], [7.02, 4.36, 5.61], [6.52, 9.83, 5.37], [0.24, 3.42, 2.38], [8.69, 0.81, 0.74], [0.56, 0.39, 4.63], [3.94, 4.86, 4.37], [6.17, 1.64, 5.76], [3.87, 7.81, 1.03], [2.92, 4.83, 1.7], [9.8, 4.96, 7.9], [8.37, 6.73, 10.5], [5.88, 6.41, 3.03], [0.08, 8.05, 4.97], [8.32, 3.91, 3.03], [7.73, 0.11, 8.56], [2.41, 10.0, 2.15], [8.71, 6.65, 2.45], [4.51, 0.13, 0.19], [2.86, 7.64, 8.73], [1.88, 2.96, 4.72], [9.36, 10.01, 6.42], [10.34, 10.38, 9.2], [1.25, 2.41, 7.48], [10.42, 7.9, 8.18], [4.77, 5.32, 10.68], [2.06, 3.95, 9.64], [7.46, 3.63, 0.15], [7.65, 8.25, 7.93], [6.72, 9.49, 2.05], [9.73, 9.63, 2.35], [10.14, 2.5, 9.86], [4.82, 2.84, 10.03], [5.82, 8.25, 9.92], [2.18, 0.23, 9.66], [1.55, 10.07, 6.93], [3.03, 2.24, 1.21], [3.77, 4.64, 7.29], [9.15, 2.38, 5.79], [3.68, 0.36, 4.85], [5.14, 6.91, 6.18], [1.81, 6.24, 6.13]], "Zn": [[10.08, 7.83, 3.09], [4.15, 7.11, 9.97], [7.19, 7.92, 2.99], [0.59, 10.72, 2.83], [5.68, 5.09, 6.78], [8.54, 3.79, 7.01], [6.77, 8.12, 6.17], [1.73, 7.1, 4.37], [5.67, 2.38, 7.45], [3.46, 9.69, 3.69], [2.54, 4.52, 5.67], [10.26, 10.07, 0.36], [4.52, 6.08, 1.71], [6.26, 9.67, 8.67], [5.26, 9.2, 0.82], [3.39, 6.79, 7.17], [0.06, 4.26, 9.34], [10.24, 7.06, 10.11], [0.57, 1.27, 8.92], [2.01, 8.13, 1.38], [3.98, 0.48, 9.01], [0.95, 5.17, 1.77], [10.36, 2.29, 1.01], [5.1, 1.81, 0.98]]}}, "density": {"method": "The volume that VASP's r²SCAN+rVV10 gave after the learned potential's quench.", "known_error": "It was 4% from the measured density (root mean square) in 45 oxide glasses and dense films.", "g_per_cm3": 5.66}, "thermal_conductivity": {"method": "Calculated by the harmonic theory of Allen and Feldman, in r²SCAN+rVV10 without spin, by our plane-wave PAW DFT code. That relaxed the cell's atoms again at its volume, to 0.003 eV/Å, and found its force constants by perturbation theory, at 500 eV and Γ. They were interpolated to 4×4×4 wavevectors, with the long-ranged forces of the Born charges. A mode's diffusivity sums its couplings to the others by the heat flux, and we gave that sum's delta function a Gaussian's standard deviation of 0.96 meV, which is four spacings of the lower half of the modes. The modes have Bose–Einstein statistics, and the structure is frozen at every temperature. Anharmonicity, the long free paths of sound waves, any electrons' heat and a film's interfaces are left out.", "known_error": "It usually reads low, and it failed its check on films. For about 55 bulk oxide glasses at room temperature, it gave a median 0.8 of the measured value, and 0.65 to 1.1 for eight in ten. About a quarter of those were measured as diffusivities, which we multiplied by our own heat capacities. For 19 oxide and nitride films the median was 0.8 too, but that range was 0.5 to 1.6, and it predicted the changes between one laboratory's films no better than assuming none. In–Zn and In–Ga–Zn oxides read 0.45 to 0.75, and no oxide of Hf or Zr could be checked. Other temperatures are nearly unchecked, and the cold values can be much lower still, as Si₃N₄'s was at 100 K.", "at_300_k_w_per_m_k": 0.727, "along_x_y_and_z_at_300_k_w_per_m_k": [0.691, 0.716, 0.774], "by_temperature_w_per_m_k": {"100 K": 0.435, "150 K": 0.556, "200 K": 0.636, "250 K": 0.69, "300 K": 0.727, "400 K": 0.772, "500 K": 0.796, "600 K": 0.811}}, "dielectric_response": {"method": "Perturbation theory in r²SCAN+rVV10 by our DFT code, on a shifted 2×2×2 mesh, with the ions' part from the harmonic modes at Γ. One soft mode can dominate that part in a cell.", "known_error": "These weren't themselves checked against measurements. In 356 oxide cells both constants were a median 2% above those of a method in VASP, whose static constant erred by about 25% against measured oxides. That one was 1.6 to 1.8 times too high for five of nine films with much La or Zr, and only 0.4 to 0.6 of the four highest measured constants, those of Nb₂O₅, SrTa₂O₆, LaLuO₃ and a bismuth borate.", "electronic_dielectric_constant": 4.09, "static_dielectric_constant": 12.1, "mean_born_charges_e": {"Ga": 2.83, "In": 3.16, "O": -2.03, "Zn": 2.08}}, "run_times": ["r²SCAN+rVV10 relaxation, perturbation theory with a field and Allen–Feldman sums in our DFT code (98 atoms): 681 s on 16 vCPUs (AMD EPYC)."]}